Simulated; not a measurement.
{"about": "The threshold displacement energy is the least kinetic energy that one atom of a crystal has to be given for a defect to be left behind. It decides which ions and electrons damage the crystal in plasma etching, ion implantation and electron microscopy, and it depends strongly on the direction of the kick.", "case": "Ga, bonded to 4 P, in GaP (zinc blende structure), kicked in one direction (random direction 3, along [−1 −0.72 0.65], 11° from pointing at a bonded neighbour)", "series": ["Displacing Ga, bonded to 4 P, in GaP (zinc blende structure), as the kick's direction (indexed in cubic axes) changes", "Displacing an atom A, bonded to 4 X, in crystals AX of the zinc blende structure, with the kick's direction fixed (random direction 3, along [−1 −0.72 0.65], 11° from pointing at a bonded neighbour), as the crystal changes"], "method": "Born–Oppenheimer molecular dynamics in r²SCAN, in VASP (plane waves to 300 eV, the PAW files Ga, P, one mean-value k-point, no spin, and Gaussian smearing of 0.1 eV), in a cell of 144 atoms at the lattice constants of r²SCAN. One atom of the relaxed crystal is given the kick, and our own velocity Verlet integrator moves the atoms on VASP's forces. Friction on the half of the atoms that lie farthest from the kick stands in for the rest of the crystal. A trajectory ends once every atom is back on a site of its own element, though not necessarily its first one, or once the damage has stopped changing. What is left is then relaxed, and counts as damage if an atom is still out of place and the cell lies over 0.5 eV above the perfect one. The kick is raised in strides of 20%, or more while no atom gets far, and the first stride that leaves damage is halved. Where an atom first went over 1.8 bonds and came back, at under two thirds of the threshold, the kicks 9.5% on either side are tried too.", "limits": "The nuclei are classical and start at rest, with no thermal or zero-point motion, which would blur the threshold. The electrons stay in their lowest state without spin, so excited states and doping play no part. The cell as a whole is neutral, though a vacancy and an interstitial in it can take opposite charges. Damage counts as lasting if it's still there at the end, however small the barrier to its healing, so much of it may not survive at room temperature. A stronger kick doesn't always leave more damage, and a narrow window of damage can be missed between the kicks that were tried, or below them.", "tests_of_the_method": "The cell's size, the friction and the rules for ending a trajectory were tested without DFT, on 180 thresholds in eight classical models of Si, diamond, SiC, GaN, CdTe, quartz and MgO, against longer runs in cells of about 4,000 atoms with no friction, and with the damage relaxed in both. Of the thresholds for any damage, 60% were the same and 86% within 20%, but 8% differed by over a factor of 1.5, and those for a vacancy and an interstitial did about as well. In the same models a search in steps of 9.5% found a lower window of damage in a tenth of the cases, a median 30% lower. The PAW files' errors at short range are from two free atoms' energy in r²SCAN, in VASP at 400 eV, less that with all electrons, in PySCF. Of 24 relaxed vacancy–interstitial pairs that were drawn at random (in Al2O3, AlN, GaAs, Ge, MgO, Si3N4, SiC, SiGe, SiO2), and run for 0.5 ps at about 250 K, 24 lasted. ", "lab_check": "In tetrahedral semiconductors this method passed its check against measurements. It sets r²SCAN's least threshold for a vacancy and an interstitial, over 10 to 16 directions, against one study's least threshold for each atom, as measured by irradiation with electrons: Si in Si, 10.4 against 12.9 eV (−19%, Loferski and Rappaport, Phys. Rev. 111, 432 (1958)); Ge in Ge, 9.52 against 14.5 eV (−34%, Loferski and Rappaport, Phys. Rev. 111, 432 (1958)); C in diamond, 31.1 against 35 eV (−11%, Phys. Rev. B 14, 3690 (1976)); C in SiC (3C), 18 against 21 eV (−14%, Limoge, C. R. Physique 9, 370 (2008)); As in GaAs, 10.4 against 10 eV (+4%, Barry et al., IEEE Trans. Nucl. Sci. 37, 1726 (1990)); P in InP, 10.4 against 8 eV (+30%, Massarani and Bourgoin, Phys. Rev. B 34, 2470 (1986)); Ga in GaN, 23.7 against 19 eV (+25%, IEEE Trans. Nucl. Sci. (2002)). The median error is 19%, against a pass mark of 25%. Of the 13 pairs whose measured values differ by a factor of 1.5 or more, 11 are in the right order, against a mark of 80%, and the error in their log ratios is 32% of those ratios' size, against a mark of 50%. Our rule for an empty site was changed after InP's first results had been seen. That is 7 of the 14 atoms that were planned, and the rest were left out for their cost and their little use in chips. Indium in InP wasn't among them, as its two measurements disagree (3 to 4 eV, and 6.7), but our 10.4 eV is at least 55% over both, and with 6.7 the pairs' order would just miss its mark. Our damage may be among any element and has to last only a picosecond or less, whereas a measurement is put down to one element, and sees only defects that last far longer.", "crystal_in_r²SCAN": {"name": "GaP (zinc blende structure)", "axes_in_which_directions_are_indexed_Å": {"a": [5.467, 0.0, 0.0], "b": [0.0, 5.467, 0.0], "c": [0.0, 0.0, 5.467]}, "volume_per_atom_Å³": 20.42, "masses_Da": {"Ga": 69.72, "P": 30.97}, "shortest_distance_between_the_supercell's_images_Å": 15.9, "the_struck_atom's_bonds_Å": {"P": [2.37, 2.37, 2.37, 2.37]}, "the_struck_atom's_Bader_charge": 0.8, "mean_Bader_charges": {"Ga": 0.8, "P": -0.8}}, "direction": {"name": "random direction 3, along [−1 −0.72 0.65], 11° from pointing at a bonded neighbour", "unit_vector": [-0.719, -0.515, 0.467], "atoms_near_its_line": [{"element": "P", "ahead_Å": 2.32, "aside_Å": 0.45}, {"element": "Ga", "ahead_Å": 3.24, "aside_Å": 2.11}, {"element": "Ga", "ahead_Å": 3.37, "aside_Å": 1.89}]}, "threshold_displacement_energy_in_r²SCAN": {"for_any_lasting_damage": {"eV": 16.4, "between_eV": [15.7, 17.2]}, "for_a_vacancy_and_an_interstitial": {"eV": 18.0, "between_eV": [17.2, 18.8]}, "about": "Each is the middle of the two kicks that it lies between. The second needs an empty site: one that is left over when as many sites as possible are each given an atom of their own, within 0.8 of their shortest bond, or 0.65 for an atom of another element that has a nearer site. The second is usually sought up to three times the first, or 153 eV. The first also counts switched bonds and swapped atoms, if they cost over 0.5 eV. Either counts damage among any of the crystal's elements, and not only the struck one."}, "kicks_tried_in_r²SCAN": [{"kick_eV": 6.91, "outcome": "no damage: the crystal healed", "farthest_move_of_the_struck_atom_Å": 1.33, "most_kinetic_energy_of_another_atom_eV": 3.5, "fs": 316, "steps": 77, "drift_in_energy_as_percent_of_the_kick": 0.7}, {"kick_eV": 8.29, "outcome": "no damage: the crystal healed", "farthest_move_of_the_struck_atom_Å": 1.31, "most_kinetic_energy_of_another_atom_eV": 4.3, "fs": 206, "steps": 59, "drift_in_energy_as_percent_of_the_kick": 0.1}, {"kick_eV": 9.95, "outcome": "no damage: the crystal healed", "farthest_move_of_the_struck_atom_Å": 1.57, "most_kinetic_energy_of_another_atom_eV": 5.4, "fs": 233, "steps": 64, "drift_in_energy_as_percent_of_the_kick": 0.4}, {"kick_eV": 11.9, "outcome": "no damage: the crystal healed", "farthest_move_of_the_struck_atom_Å": 2.0, "most_kinetic_energy_of_another_atom_eV": 6.6, "fs": 282, "steps": 75, "drift_in_energy_as_percent_of_the_kick": -0.8}, {"kick_eV": 14.3, "outcome": "no damage: the crystal healed", "farthest_move_of_the_struck_atom_Å": 2.48, "most_kinetic_energy_of_another_atom_eV": 8.2, "fs": 645, "steps": 165, "drift_in_energy_as_percent_of_the_kick": -1.2}, {"kick_eV": 15.7, "outcome": "no damage: the crystal healed", "farthest_move_of_the_struck_atom_Å": 2.62, "most_kinetic_energy_of_another_atom_eV": 9.1, "fs": 516, "steps": 137, "drift_in_energy_as_percent_of_the_kick": -1.4}, {"kick_eV": 17.2, "outcome": "damage with no empty site (atoms on another element's site: 1 Ga and 1 P)", "farthest_move_of_the_struck_atom_Å": 2.76, "most_kinetic_energy_of_another_atom_eV": 10.1, "fs": 651, "steps": 154, "drift_in_energy_as_percent_of_the_kick": -1.6}, {"kick_eV": 18.8, "outcome": "damage (empty sites: 1 P; atoms between sites or sharing one: 1 Ga and 1 P)", "farthest_move_of_the_struck_atom_Å": 2.89, "most_kinetic_energy_of_another_atom_eV": 11.2, "fs": 722, "steps": 172, "drift_in_energy_as_percent_of_the_kick": -1.8}, {"kick_eV": 20.6, "outcome": "damage (empty sites: 1 P; atoms between sites or sharing one: 1 Ga and 1 P)", "most_kinetic_energy_of_another_atom_eV": 12.4, "fs": 1012, "steps": 234, "drift_in_energy_as_percent_of_the_kick": -2.3}], "course_of_the_weakest_damaging_kick_in_r²SCAN": {"kick_eV": 17.2, "columns": ["fs", "the struck atom's distance from its site, Å", "its kinetic energy, eV", "the cell's potential energy, eV"], "rows": [[6.24, 0.43, 15.63, 1.51], [7.96, 0.54, 14.4, 2.61], [11.64, 0.75, 10.47, 5.44], [18.08, 1.03, 4.22, 5.47], [25.59, 1.23, 2.25, 4.39], [39.18, 1.52, 1.57, 7.69], [59.14, 1.88, 1.24, 11.11], [85.96, 2.31, 0.81, 12.3], [131.19, 2.73, 0.08, 14.81], [197.68, 2.5, 0.57, 13.39], [290.87, 1.45, 0.8, 11.67], [436.85, 0.61, 0.13, 11.0], [650.77, 0.56, 0.36, 10.31]], "highest_potential_energy": {"eV": 14.85, "as_percent_of_the_kick": 86, "fs": 126.0, "the_struck_atom's_distance_from_its_site_Å": 2.71}, "most_kinetic_energy_of_another_atom": {"element": "P", "eV": 10.08, "fs": 24.2}, "closest_approaches_Å": {"Ga–Ga": 2.26, "Ga–P": 1.7, "P–P": 1.88}, "error_of_the_PAW_files_for_two_free_atoms_that_close_as_percent_of_the_kick": {"Ga–P": 1.9, "P–P": -0.3}}, "what_it_leaves_in_r²SCAN": {"kick_eV": 17.2, "the_struck_atom_ends": "on its own site, 0.0 Å from its start", "empty_sites": [], "atoms_out_of_place": 2, "those_atoms": [{"atom": "another P (number 123)", "moved_Å": 2.36, "nearest_site": "Ga", "from_that_site_Å": 0.02, "neighbours_Å": [["P", 2.25], ["P", 2.25], ["P", 2.25], ["Ga", 2.37]]}, {"atom": "another Ga (number 2)", "moved_Å": 2.35, "nearest_site": "P", "from_that_site_Å": 0.02, "neighbours_Å": [["Ga", 2.37], ["Ga", 2.37], ["Ga", 2.37], ["P", 2.37]]}], "atoms_that_took_a_like_atom's_site": 1, "stored_as_percent_of_the_kick": 18}, "energies_by_method": {"about": "Single points in VASP, without spin, on the r²SCAN structures from the kick of 17.2 eV, each less the perfect cell's energy in the same method. They show how far the methods agree on the energies behind the threshold, and aren't thresholds themselves.", "potential_energy_of_its_highest_frame": {"r²SCAN": {"eV": 14.85}, "PBEsol": {"eV": 13.0, "percent_over_r²SCAN": -12.5}, "RPBE": {"eV": 13.56, "percent_over_r²SCAN": -8.6}, "HSE06": {"eV": 15.15, "percent_over_r²SCAN": 2.0}, "with_other_settings": {"r²SCAN on four k-points": {"eV": 14.82, "percent_over_r²SCAN": -0.2}, "r²SCAN at 500 eV, with the PAW files Ga_d_GW, P_h": {"eV": 14.79, "percent_over_r²SCAN": -0.4}}, "the_methods_agree_on_its_sign": true}, "spin": "In r²SCAN, a start from parallel moments on the atoms around the damage finds no lower state with spin."}, "projectiles_from_r²SCAN's_threshold_for_any_damage": {"about": "The least energy with which each could hand a free atom of this element 16.4 eV, in one head-on collision. These aren't a real ion's thresholds: it loses energy on its way in and pushes on several atoms at once, but in a compound can hand on more by way of another element's atom.", "ions_eV": {"H": 292.0, "He": 79.9, "B": 35.3, "F": 24.4, "Ar": 17.7, "As": 16.4, "Xe": 18.1}, "electron_keV": 380.0}, "structures": {"about": "Lengths are in Å, positions are Cartesian, and atoms are counted from 0.", "primitive_cell": {"symbols": ["Ga", "P"], "cell": [[0.0, 2.7334, 2.7334], [2.7334, 0.0, 2.7334], [2.7334, 2.7334, 0.0]], "positions": [[5.4668, 5.4668, 5.4668], [1.3667, 1.3667, 1.3667]]}, "struck_atom_of_the_primitive_cell": 0, "supercell_in_primitive_vectors": [[-5, 2, 2], [-2, 5, -1], [2, 1, -5]], "struck_atom_of_the_supercell": {"number": 0, "starts_at": [19.134, -5.467, 2.733]}, "supercell_after_the_kick_of_17.2_eV": {"symbols": ["Ga", "P", "Ga", "P", "Ga", "P", "Ga", "P", "Ga", "P", "Ga", "P", "Ga", "P", "Ga", "P", "Ga", "P", "Ga", "P", "Ga", "P", "Ga", "P", "Ga", "P", "Ga", "P", "Ga", "P", "Ga", "P", "Ga", "P", "Ga", "P", "Ga", "P", "Ga", "P", "Ga", "P", "Ga", "P", "Ga", "P", "Ga", "P", "Ga", "P", "Ga", "P", "Ga", "P", "Ga", "P", "Ga", "P", "Ga", "P", "Ga", "P", "Ga", "P", "Ga", "P", "Ga", "P", "Ga", "P", "Ga", "P", "Ga", "P", "Ga", "P", "Ga", "P", "Ga", "P", "Ga", "P", "Ga", "P", "Ga", "P", "Ga", "P", "Ga", "P", "Ga", "P", "Ga", "P", "Ga", "P", "Ga", "P", "Ga", "P", "Ga", "P", "Ga", "P", "Ga", "P", "Ga", "P", "Ga", "P", "Ga", "P", "Ga", "P", "Ga", "P", "Ga", "P", "Ga", "P", "Ga", "P", "Ga", "P", "Ga", "P", "Ga", "P", "Ga", "P", "Ga", "P", "Ga", "P", "Ga", "P", "Ga", "P", "Ga", "P", "Ga", "P", "Ga", "P"], "cell": [[10.9336, -8.2002, -8.2002], [10.9336, -8.2002, 8.2002], [-10.9336, -8.2002, 8.2002]], "positions": [[19.17, -5.49, 2.75], [15.02, -9.58, -1.37], [17.78, -6.85, 4.11], [15.02, -12.31, 1.36], [19.17, -10.95, 8.21], [15.04, -15.04, 4.09], [21.88, -8.25, 8.21], [17.76, -12.31, 4.1], [19.14, -13.66, 10.92], [15.02, -17.76, 6.85], [13.69, -2.75, 0.01], [9.55, -6.84, -4.09], [13.69, -5.48, 2.74], [9.57, -9.56, -1.37], [16.4, -2.76, 2.74], [12.3, -6.84, -1.37], [13.67, -8.2, 5.47], [9.56, -12.33, 1.34], [16.42, -5.49, 5.5], [12.29, -9.57, 1.36], [13.67, -10.92, 8.19], [9.55, -15.04, 4.1], [16.4, -8.14, 8.17], [12.28, -12.32, 4.1], [19.08, -5.46, 8.18], [14.99, -9.59, 4.07], [13.67, -13.66, 10.92], [9.57, -17.76, 6.83], [16.4, -10.93, 10.93], [12.33, -15.02, 6.81], [19.12, -8.21, 10.94], [15.06, -12.27, 6.82], [13.67, -16.4, 13.67], [9.56, -20.47, 9.6], [10.95, -2.75, 2.75], [6.82, -6.84, -1.36], [8.2, -8.19, 5.46], [4.09, -12.29, 1.37], [10.94, -5.47, 5.47], [6.84, -9.55, 1.38], [13.67, -2.74, 5.46], [9.57, -6.83, 1.37], [8.19, -10.94, 8.2], [4.1, -15.02, 4.1], [10.93, -8.2, 8.2], [6.84, -12.3, 4.1], [13.64, -5.46, 8.23], [9.57, -9.57, 4.09], [16.4, -2.71, 8.23], [12.3, -6.83, 4.1], [10.96, -10.9, 10.93], [6.82, -15.04, 6.84], [13.69, -8.18, 10.92], [9.56, -12.3, 6.83], [16.39, -5.45, 10.94], [12.29, -9.57, 6.83], [10.9, -13.66, 13.61], [6.81, -17.79, 9.53], [13.65, -10.94, 13.66], [9.59, -15.01, 9.52], [5.47, -5.47, 5.46], [1.34, -9.56, 1.39], [8.2, -2.73, 5.46], [4.1, -6.83, 1.37], [10.94, 0.01, 5.46], [6.83, -4.09, 1.35], [5.47, -8.2, 8.2], [1.35, -12.29, 4.1], [8.2, -5.45, 8.21], [4.1, -9.56, 4.1], [10.92, -2.73, 8.2], [6.84, -6.82, 4.09], [8.19, -8.21, 10.94], [4.11, -12.31, 6.84], [10.91, -5.47, 10.95], [6.84, -9.56, 6.83], [13.66, -2.72, 10.94], [9.57, -6.83, 6.84], [8.2, -10.94, 13.67], [4.1, -15.06, 9.57], [10.94, -8.2, 13.66], [6.85, -12.31, 9.57], [13.66, -5.46, 13.67], [9.56, -9.57, 9.56], [10.92, -10.93, 16.39], [6.93, -17.72, 14.99], [5.46, 0.0, 5.47], [1.37, -4.09, 1.35], [8.19, 2.73, 5.48], [4.13, -1.36, 1.34], [2.73, -5.47, 8.19], [-1.41, -9.52, 4.19], [5.47, -2.76, 8.17], [1.37, -6.83, 4.1], [8.2, 0.0, 8.2], [4.1, -4.1, 4.1], [2.73, -8.21, 10.92], [-1.36, -12.32, 6.84], [5.46, -5.47, 10.92], [1.39, -9.58, 6.84], [8.14, -2.71, 10.93], [4.1, -6.83, 6.83], [10.91, 0.06, 10.93], [6.84, -4.12, 6.82], [5.45, -8.21, 13.67], [1.38, -12.31, 9.57], [8.19, -5.48, 13.67], [4.11, -9.57, 9.57], [10.94, -2.75, 13.71], [6.84, -6.83, 9.56], [8.2, -8.2, 16.4], [4.1, -12.31, 12.33], [10.95, -5.48, 16.41], [6.82, -9.57, 12.3], [8.2, -10.94, 19.12], [4.05, -15.01, 15.06], [5.47, 5.47, 5.47], [1.34, 1.37, 1.39], [2.74, 0.0, 8.2], [-1.35, -4.06, 4.07], [5.47, 2.72, 8.23], [1.39, -1.35, 4.09], [-0.02, -5.48, 10.93], [-2.72, -8.21, 5.48], [2.7, -2.76, 10.93], [-1.41, -6.93, 6.79], [5.49, -0.03, 10.96], [1.33, -4.13, 6.83], [2.76, -5.45, 13.65], [-1.36, -9.58, 9.59], [5.47, -2.7, 13.61], [1.35, -6.84, 9.55], [2.71, -8.19, 16.41], [-1.36, -12.3, 12.3], [5.46, -5.47, 16.39], [1.37, -9.56, 12.3], [5.47, -8.19, 19.14], [1.36, -12.29, 15.04], [0.0, 0.0, 10.93], [-4.13, -4.06, 6.85], [-0.01, -2.74, 13.67], [-4.1, -6.83, 9.58], [0.02, -5.46, 16.37], [-4.11, -9.57, 12.3]]}}, "run_times": ["r²SCAN relaxation of the crystal's own cell in VASP (2 atoms): 31 s on 16 vCPUs (AMD EPYC).", "r²SCAN relaxation in VASP (144 atoms): 185 s on 32 vCPUs (AMD EPYC).", "a leg of a r²SCAN trajectory in VASP, 12 runs (144 atoms): 920 to 3,647 s each on 32 vCPUs (AMD EPYC, Intel Xeon).", "r²SCAN relaxation after a trajectory, in VASP, 3 runs (144 atoms): 409 to 1,431 s each on 32 vCPUs (AMD EPYC, Intel Xeon).", "single points in VASP (r²SCAN, PBEsol, RPBE), 3 runs (144 atoms): 102 to 150 s each on 32 vCPUs (AMD EPYC, Intel Xeon).", "single point in VASP (r²SCAN), 7 runs (144 atoms): 176 to 490 s each on 32 vCPUs (AMD EPYC, Intel Xeon).", "single points in VASP (r²SCAN, HSE06), 3 runs (144 atoms): 1,074 to 1,470 s each on 32 vCPUs (AMD EPYC, Intel Xeon).", "r²SCAN single point in VASP, with Bader's charges by critic2 (144 atoms): 121 s on 32 vCPUs (AMD EPYC)."]}